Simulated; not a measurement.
{"formula": "Ca2ZnN2", "space_group": "I4/mmm", "property": "point defect", "of": {"defect": "Ca vacancy"}, "method": {"name": "r²SCAN supercell at one k-point, searched from several starting structures in PBEsol, corrected for its size, and set against HSE06's band edges", "program": "VASP 6.6.1, with our DFT code for the band edges and the permittivity, and pydefect 0.10.1 for the correction", "known_error": "This sort of defect wasn't checked systematically, but donors' levels deeper than 0.1 eV were 0.4 eV from measured ones on average, and anion vacancies' 0.6 eV; formation energies were 0.5 eV off for Schottky and Frenkel pairs, nearly all in halides, and a like calculation of neutral oxygen vacancies was 0.8 eV off."}, "notes": ["Charges from +2 to −2 were calculated, in a supercell of 60 atoms whose images lie 10.1 Å apart. There, at one mean-value k-point, away from Γ, VASP relaxed 20 defect structures with PBEsol, and then, with r²SCAN, the best at each charge that the defect held. A relaxation stops, often at its first step in the second functional, once it is predicted to gain under 4 meV more in the first or 8 meV in the second, and that gain is counted. One that runs out of steps may have up to 50 meV left. The size correction (after Kumagai and Oba) uses a static permittivity of 14.0 to 14.1 by axis.", "At a charge of 0 or above, the vacancy's holes can bond the anions around it in many ways. So further starting structures brought those anions together, or moved one towards the empty site. The most promising new structures, if any, were also relaxed in r²SCAN, and count where it finds them clearly lower. A still lower one isn't ruled out.", "N₂ is taken as no richer than at 1000 K and 1 bar, and all else is at 0 K.", "Only the nearest neighbours are listed, so longer bonds may be left out."], "caution": "Some of these results are doubtful; see the notes after them.", "structure": {"cell": {"a": 3.571, "c": 12.503}, "sites": [["Ca", "4e", 0, 0, 0.3369], ["Zn", "2a", 0, 0, 0], ["N", "4e", 0, 0, 0.1456]], "relaxed_in": "r²SCAN", "starting_structure": "a measured one from the Crystallography Open Database"}, "values": {"host_band_gap_eV": 1.65, "stable_charges": [2, -2], "further_charges_may_be_stable": true, "transition_levels": [{"charges": "+2/-2", "above_valence_band_eV": 0.54, "below_conduction_band_eV": 1.11}], "formation_energy_with_fermi_level_at_valence_band_top_eV": {"+2": 3.71, "+1": 4.49, "0": 5.5, "-2": 5.87}, "formation_energy_with_fermi_level_in_mid_gap_eV": 4.22, "growth_for_these_energies": {"favours_the_defect": "most", "chemical_potentials_from_elements_at_0_K_eV": {"Ca": -1.08}, "in_equilibrium_with": ["N₂ gas at 1000 K and 1 bar", "solid Ca₄Zn₅₁ from the Materials Project"]}, "opposite_growth": {"chemical_potentials_from_elements_at_0_K_eV": {"Ca": -0.61}, "in_equilibrium_with": ["solid Ca₂N from the Materials Project", "solid CaZn₅ from the Materials Project"], "adds_to_formation_energy_eV": 0.47}, "capture_of_a_carrier": {"charge_before": 2, "captures": "electron", "zero_phonon_line_eV": 0.86, "relaxation_energy_eV": 0.31, "mean_phonon_energy_meV": 65, "huang_rhys_factor": 4.8, "classical_barrier_to_nonradiative_capture_eV": 0.25, "emission_peak_if_radiative_eV": 0.55, "emission_width_at_300_K_eV": 0.36}}, "ground_state": {"method": "r²SCAN", "program": "our DFT code", "energy_above_hull_meV_per_atom": 0, "magnetic_order": "none"}, "notes_on_the_results": {"notes": ["Aligned by the mean electrostatic potential, HSE06's valence-band top lies 0.48 eV below r²SCAN's, and its conduction-band bottom 0.15 eV above r²SCAN's, whose gap is 1.01 eV with the supercell's settings. Unless it is said below, a deep level stays put while those edges move, so its depth changes by that edge's shift.", "The level (+2/−2) takes more than one electron at once (negative U), and there the charge +1 lies 0.25 eV higher, 0 lies 0.72 eV higher and −1 lies 0.51 eV higher with its hole self-trapped (and its self-interaction taken out).", "At a charge of −2, its 5 nearest N (at first 2.39 to 2.53 Å away) move about 0.2 Å outwards. At a charge of +2, one N atom nearby moves 2.4 Å, into the empty site, and then has 2 N at 1.32 Å.", "At a charge of 0 it or the atoms near it can rearrange, but the best such structure that was found misses being stable by 0.72 eV where it comes nearest: one N atom nearby moves 2.7 Å, into the empty site, and then has 1 N at 1.24 Å.", "At a charge of +2 the defect can capture an electron from the conduction-band bottom, which frees 0.86 eV. The atoms then move, by 1.2 amu^½ Å in mass-weighted distance, and give 0.31 eV to phonons, so the emission peaks at 0.55 eV. Of that relaxation, 0.18 eV is the correction for the cell's size, mostly for the ions' polarisation beyond it. The motion and its forces are only those within the cell. By the forces that set off that motion, the phonons' mean energy is 65 meV, and so the Huang–Rhys factor is 4.8. That makes the band 0.33 eV wide at half its height in the cold, and 0.36 eV at 300 K. The two states' parabolas cross 0.25 eV up, which is the classical barrier to capture without light. Any error in HSE06's gap passes into these energies. This capture is at the level (+2/+1), 0.79 eV above the valence-band top and 0.86 eV below the conduction-band bottom. That isn't among the levels above, since the state at a charge of +1 misses being stable by 0.25 eV where it comes nearest. In that state, with one unpaired electron and 33% of the atoms' spin on one N, one N atom nearby moves 2.4 Å, into the empty site, and then has 2 N at 1.35 Å. Stiff modes rule the phonons' mean energy, so the Huang–Rhys factor is a lower bound. In our tests in GaN, this method's emission peaks were 0.15 to 0.9 eV too low.", "With the Fermi level at the valence-band top, Zn on Ca's site and a distant vacancy of Zn together cost 1.4 eV less, so there this vacancy may turn into such a pair.", "With the Fermi level at the valence-band top, the formation energy is 5.84 eV at a charge of −1. By these runs that charge is never stable.", "The remaining notes are on the crystal's structure and ground state.", "At its size, the gap in r²SCAN is typically 20 to 40% too narrow, by our tests, and can be under half the real one."]}, "run_times": {"this_property": ["Our DFT code, r²SCAN single point (5 atoms, 147 k-points): 5 s on 4 vCPUs (AMD EPYC).", "Our DFT code, HSE06 single point with band energies (5 atoms, 243 k-points, bands at 4 k-points): 34 s on 16 vCPUs (AMD EPYC).", "Our DFT code, r²SCAN single point with band energies (5 atoms, 243 k-points, bands at 4 k-points): 5 s on 4 vCPUs (AMD EPYC).", "Our DFT code, r²SCAN DFPT Γ-point phonons, permittivity and Born charges with their ground state (5 atoms, 288 k-points, further k-points of its own for the field's response): 30 s on 4 vCPUs (Intel Xeon 6975P-C).", "pydefect, finite-size charge corrections, 24 runs: 2 to 3 s each on 4 vCPUs, summing to 49 s.", "Its runs, timed or not, include those on the perfect crystal, and any on an element, but not those behind its hull of competing phases."]}}